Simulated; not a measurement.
{"formula": "AgZn4Ga5", "space_group": "C2/m", "property": "relaxed structure and formation energy", "method": {"name": "r²SCAN", "program": "dft", "known_error": "On alloys and other crystals with few anions or none in our tests, it missed measured formation enthalpies by 0.05 eV per atom and volumes by 1.5% on average. Its competing phases and elements may have used any of our builds. Put on one zero, their energies agreed within 0.13 meV per atom in nine of ten, but about one magnetic run in fifty ended in another state."}, "notes": ["The hull is built from a list of measured and predicted phases of these elements, in the same method. Most of those were relaxed by a learned potential and then loosely by DFT, which in a few left the potential's cell as it was.", "In our tests the cohesive energies of 22 transition metals missed by 0.4 eV per atom on average, and a compound carries its elements' errors in proportion.", "The states at the Fermi level are averaged over about 0.1 eV.", "A label such as Zn1 counts that element's sites, in the structure's order.", "The formation energy is relative to fcc Ag, hcp Zn and α-Ga.", "Our list of phases has no other structure of this formula, so none was compared."], "structure": {"cell": {"a": 13.946, "b": 2.908, "c": 8.253, "beta": 92.17}, "sites": [["Ag", "2a", 0, 0, 0], ["Zn", "4i", 0.1915, 0, 0.0848], ["Zn", "4i", 0.4227, 0, 0.7303], ["Ga", "2c", 0, 0, 0.5], ["Ga", "4i", 0.2411, 0, 0.6356], ["Ga", "4i", 0.386, 0, 0.2044]], "relaxed_in": "r²SCAN", "before_relaxation": {"source": "a calculated one from the Alexandria database", "space_group": "C2/m", "cell": {"a": 13.974, "b": 2.992, "c": 8.431, "beta": 93.41}, "sites": [["Ag", "2a", 0, 0, 0], ["Zn", "4i", 0.1933, 0, 0.0865], ["Zn", "4i", 0.4207, 0, 0.731], ["Ga", "2c", 0, 0, 0.5], ["Ga", "4i", 0.2368, 0, 0.6324], ["Ga", "4i", 0.3865, 0, 0.2024]]}}, "values": {"formation_energy_eV_per_atom": 0.076, "energy_above_hull_meV_per_atom": 93, "cohesive_energy_eV_per_atom": 2.22, "band_gap_eV": 0.0, "states_at_fermi_level_per_eV_per_atom": 0.3, "unenhanced_sommerfeld_coefficient_mJ_per_K2_per_mol_of_atoms": 0.71, "density_g_per_cm3": 7.13, "volume_Å3_per_atom": 16.73, "magnetic_order": "none", "dimensions_of_bonding": 3, "is_polar": false, "nearest_neighbours_Å": {"Zn–Ga": 2.62, "Zn–Zn": 2.63, "Ga–Ga": 2.68, "Ag–Zn": 2.74}, "neighbours": {"Ag": "6 Zn (2 at 2.74 and 4 at 2.84 Å), 4 Ga at 2.77 Å and 2 Ag at 2.91 Å [cuboctahedron]", "Zn1": "6 Zn (2 at 2.63, 2 at 2.68 and 2 at 2.91 Å), 1 Ag at 2.74 Å and 5 Ga (1 at 2.85, 2 at 2.86 and 2 at 2.96 Å) [cuboctahedron]", "Zn2": "4 Ga (1 at 2.62, 2 at 2.65 and 1 at 2.70 Å), 4 Zn (2 at 2.68 and 2 at 2.91 Å) and 2 Ag at 2.84 Å", "Ga1": "4 Zn at 2.65 Å and 6 Ga (2 at 2.91 and 4 at 3.21 Å)", "Ga2": "3 Zn (1 at 2.62 and 2 at 2.86 Å) and 6 Ga (2 at 2.68, 2 at 2.69 and 2 at 2.91 Å)", "Ga3": "6 Ga (2 at 2.68, 2 at 2.91 and 2 at 3.21 Å), 4 Zn (1 at 2.70, 1 at 2.85 and 2 at 2.96 Å) and 2 Ag at 2.77 Å [distorted cuboctahedron]"}, "lowest_mixture_of_other_formulas": [{"formula": "Ga", "share_of_atoms": 0.5}, {"formula": "AgZn5", "space_group": "P-62m", "share_of_atoms": 0.4, "formation_energy_eV_per_atom": -0.032, "structure_is_from": "OQMD"}, {"formula": "AgZn2", "space_group": "Fd-3m", "share_of_atoms": 0.1, "formation_energy_eV_per_atom": -0.048, "structure_is_by_analogy": true}], "energy_above_that_mixture_meV_per_atom": 93}, "notes_on_the_results": {"notes": ["DFT reaches this structure both by itself and after a learned potential has taken the relaxation's first steps. No distortion of lower symmetry was looked for, except any that an order of spins or orbitals brings, so the crystal may be unstable against one.", "No lower state came from starting with parallel spins."]}, "run_times": {"relaxation_and_ground_state": ["The learned potential PET-MAD, first guess at the structure, which DFT may not use (10 atoms): 14 s on 4 vCPUs (AMD EPYC).", "r²SCAN single point, 3 runs (10 atoms): from 12 s (60 k-points, spin-polarised) to 15 s (240 k-points, light settings) on 4 vCPUs (AMD EPYC), summing to 41 s.", "r²SCAN single point, 3 runs (10 atoms): from 8 s (240 k-points, spin-polarised, light settings) to 11 s (540 k-points) on 16 vCPUs (AMD EPYC), summing to 28 s.", "r²SCAN relaxation, 4 runs (10 atoms): from 11 s (108 k-points, 7 steps) to 41 s (240 k-points, 20 steps) on 16 vCPUs (AMD EPYC), summing to 88 s.", "r²SCAN single point with band energies (10 atoms, 270 k-points, bands at 366 k-points): 13 s on 16 vCPUs (AMD EPYC).", "Together these used 38 vCPU-minutes."]}}